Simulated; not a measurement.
{"formula": "RbKZn2Sb2", "space_group": "P-3m1", "property": "spin–orbit splittings at the band edges", "method": {"name": "r²SCAN with spin–orbit coupling", "program": "dft", "known_error": "In our tests on 11 semiconductors with no atom heavier than tellurium, r²SCAN's split-off energies were typically 5% under the measured ones (in Carrier and Wei, arXiv:cond-mat/0403409), while its gaps are usually too narrow, and its spin splittings have had only one test against measurement (Sakano et al., arXiv:1205.3005)."}, "notes": ["The bands, and so the gap, were made self-consistent with spin–orbit coupling, with no atom moved.", "The crystal has an inversion, which with time reversal keeps every level twofold, so no band's spins are split.", "The remaining notes are on the crystal's structure and ground state.", "Without spin–orbit coupling, a narrow gap in r²SCAN+rVV10 of a compound of Sb, Te, Hg or Tl can be too wide as well as too narrow.", "With spin–orbit coupling a gap in r²SCAN+rVV10 is usually too narrow, so it needn't be nearer the real one than the gap without."], "values": {"r²SCAN_gap_without_the_coupling_eV": 1.03, "r²SCAN_gap_with_the_coupling_eV": 0.84, "valence_top_at": "Γ", "conduction_bottom_at": "Γ", "valence_spin_splitting_meV": 0, "valence_spin_splitting_coefficient_α_eV_Å": 0, "conduction_spin_splitting_meV": 0, "conduction_spin_splitting_coefficient_α_eV_Å": 0}, "structure": {"cell": {"a": 4.519, "c": 10.738}, "sites": [["Rb", "1a", 0, 0, 0], ["K", "1b", 0, 0, 0.5], ["Zn", "2d", "1/3", "2/3", 0.2605], ["Sb", "2d", "1/3", "2/3", 0.7417]], "relaxed_in": "r²SCAN+rVV10", "starting_structure": "a calculated one from the Open Quantum Materials Database"}, "ground_state": {"method": "r²SCAN+rVV10", "program": "dft", "energy_above_hull_meV_per_atom": 0, "magnetic_order": "none"}, "notes_on_the_results": {"notes": ["Without the coupling, neither edge is a threefold level that lies clear of the other bands, so no split-off energy is given."]}, "run_times": {"this_property": ["r²SCAN single point, 2 runs (6 atoms): 5 s (75 k-points) and 8 s (243 k-points) on 4 vCPUs (Intel Xeon).", "r²SCAN single point with band energies, 2 runs (6 atoms, 75 k-points): 5 s (bands at 4 k-points) and 8 s (bands at 54 k-points) on 4 vCPUs (Intel Xeon).", "r²SCAN+SOC single point with band energies (6 atoms, 75 k-points, with a search for the band edges over many further k-points): 7 s on 16 vCPUs (AMD EPYC).", "Together these used 3.6 vCPU-minutes."]}}